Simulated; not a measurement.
{"formula": "La4GeSbN", "space_group": "Cmcm", "property": "relaxed structure and formation energy", "method": {"name": "r²SCAN+rVV10", "program": "dft", "known_error": "On compounds with a large volume per atom in our tests, it missed measured formation enthalpies by 0.06 eV per atom and volumes by 1.7% on average. Its competing phases and elements may have used any of our builds. Put on one zero, their energies agreed within 0.13 meV per atom in nine of ten, but about one magnetic run in fifty ended in another state."}, "notes": ["DFT took every step of the relaxation. No distortion of lower symmetry was looked for, except any that an order of spins or orbitals brings, so the crystal may be unstable against one.", "The values with spin–orbit coupling rest on a further run, with no atom moved and the spins started along c. All the others leave it out.", "The hull is built from a list of measured and predicted phases of these elements, in the same method. Most of those were relaxed by a learned potential and then loosely by DFT, which in a few left the potential's cell as it was.", "The states at the Fermi level are averaged over about 0.1 eV.", "A label such as La1 counts that element's sites, in the structure's order.", "Our list of phases has no other structure of this formula, so none was compared.", "r²SCAN+rVV10 can give a metal moments that are too large, or that the real one lacks, and can choose the wrong order."], "structure": {"cell": {"a": 6.864, "b": 16.77, "c": 6.889}, "sites": [["La", "4c", 0, 0.0759, 0.25], ["La", "4c", 0, 0.4177, 0.25], ["La", "8d", 0.25, 0.25, 0], ["Ge", "4c", 0, 0.8855, 0.25], ["Sb", "4c", 0, 0.6086, 0.25], ["N", "4c", 0, 0.2252, 0.25]], "relaxed_in": "r²SCAN+rVV10", "before_relaxation": {"source": "a calculated one from the Alexandria database", "space_group": "Cmcm", "cell": {"a": 6.924, "b": 16.651, "c": 6.959}, "sites": [["La", "4c", 0, 0.0776, 0.25], ["La", "4c", 0, 0.4161, 0.25], ["La", "8d", 0.25, 0.25, 0], ["Ge", "4c", 0, 0.8849, 0.25], ["Sb", "4c", 0, 0.6084, 0.25], ["N", "4c", 0, 0.2271, 0.25]]}}, "values": {"formation_energy_eV_per_atom": -1.177, "energy_above_hull_meV_per_atom": 76, "cohesive_energy_eV_per_atom": 5.26, "band_gap_eV": 0.0, "states_at_fermi_level_per_eV_per_atom": 0.54, "unenhanced_sommerfeld_coefficient_mJ_per_K2_per_mol_of_atoms": 1.28, "density_g_per_cm3": 6.4, "volume_Å3_per_atom": 28.32, "magnetic_order": "ferromagnetic", "kind_of_order_is_decided_in_this_method": true, "net_moment_μB_per_formula_unit": 1.12, "formation_energy_with_spin_orbit_eV_per_atom": -1.178, "band_gap_with_spin_orbit_eV": 0.0, "states_at_fermi_level_with_spin_orbit_per_eV_per_atom": 0.55, "dimensions_of_bonding": 3, "is_polar": false, "nearest_neighbours_Å": {"La–N": 2.47, "La–Ge": 3.19, "La–Sb": 3.2}, "neighbours": {"La1": "1 N at 2.50 Å, 3 Ge (1 at 3.19 and 2 at 3.50 Å), 2 Sb at 3.48 Å and 4 La at 3.80 Å", "La2": "3 Sb (1 at 3.20 and 2 at 3.47 Å), 1 N at 3.23 Å, 2 Ge at 3.47 Å and 4 La at 3.72 Å", "La3": "2 N at 2.47 Å (180° apart), 2 Ge at 3.33 Å, 2 Sb at 3.40 Å and 8 La at 3.43 to 3.80 Å", "Ge": "9 La at 3.19 to 3.50 Å", "Sb": "9 La at 3.20 to 3.48 Å", "N": "6 La (4 at 2.47, 1 at 2.50 and 1 at 3.23 Å)"}, "lowest_mixture_of_other_formulas": [{"formula": "La5GeSb2", "space_group": "Pnma", "share_of_atoms": 0.327, "formation_energy_eV_per_atom": -1.107, "structure_is_by_analogy": true}, {"formula": "La2SbN", "space_group": "P4/nmm", "share_of_atoms": 0.245, "formation_energy_eV_per_atom": -1.608, "structure_is_by_analogy": true}, {"formula": "La4Ge3", "space_group": "I-43d", "share_of_atoms": 0.238, "formation_energy_eV_per_atom": -0.979, "structure_is_by_analogy": true}, {"formula": "La4N3", "space_group": "R-3m", "share_of_atoms": 0.191, "formation_energy_eV_per_atom": -1.388, "structure_is_from": "OQMD"}], "energy_above_that_mixture_meV_per_atom": 76, "lower_form_from_a_second_start": {"space_group": "Cmcm", "cell": {"a": 6.8, "b": 17.326, "c": 6.781}, "sites": [["La", "4c", 0, 0.0665, 0.25], ["La", "4c", 0, 0.4176, 0.25], ["La", "8d", 0.25, 0.25, 0], ["Ge", "4c", 0, 0.8863, 0.25], ["Sb", "4c", 0, 0.6098, 0.25], ["N", "4c", 0, 0.2794, 0.25]]}}, "notes_on_the_results": {"notes": ["Started from a learned potential's guess instead, DFT relaxes the crystal into another form, with space group Cmcm and 28.53 Å³ per atom, which is 3 meV per atom lower. That form is ferromagnetic, with moments of up to 0.21 μB within atomic spheres.", "Neighbours in that form: La1 has 3 Ge (1 at 3.12 and 2 at 3.49 Å), 2 Sb at 3.48 Å and 6 La (4 at 3.98 and 2 at 4.10 Å). La2 has 1 N at 2.40 Å, 3 Sb (1 at 3.33 and 2 at 3.42 Å), 2 Ge at 3.44 Å and 4 La at 3.77 Å. La3 has 2 N at 2.45 Å (180° apart), 2 Ge at 3.37 Å, 8 La at 3.39 to 3.98 Å and 2 Sb at 3.42 Å. Ge has 9 La at 3.12 to 3.49 Å. Sb has 9 La (1 at 3.33, 6 at 3.42 and 2 at 3.48 Å). N has 5 La (1 at 2.40 and 4 at 2.45 Å) [NLa₅ square pyramid].", "The other values and the later notes are of the crystal, and not of that form.", "The formation energy is relative to double hcp La, diamond Ge, rhombohedral Sb and N₂ molecules."]}, "run_times": {"relaxation_and_ground_state": ["The learned potential PET-MAD, first guess at the structure, which DFT may not use (14 atoms): 19 s on 4 vCPUs (AMD EPYC).", "r²SCAN+rVV10 single point, 3 runs (14 atoms): from 16 s (90 k-points, light settings) to 38 s (36 k-points, spin-polarised) on 4 vCPUs (AMD EPYC), summing to 83 s.", "r²SCAN+rVV10 single point, 29 runs: from 8 s (14 atoms, 120 k-points, spin-polarised, light settings) to 2.3 min (56 atoms, 36 k-points, spin-polarised, light settings) on 16 vCPUs, summing to 15 min.", "r²SCAN+rVV10 relaxation, 5 runs (spin-polarised): from 19 s (14 atoms, 36 k-points, 4 steps) to 99 s (28 atoms, 120 k-points, 5 steps) on 16 vCPUs (AMD EPYC), summing to 4.2 min.", "r²SCAN+rVV10 single point with band energies (14 atoms, 240 k-points, bands at 128 k-points, spin-polarised): 59 s on 16 vCPUs (AMD EPYC).", "r²SCAN+rVV10 single point with density of states (14 atoms, 75 k-points, 600-point k-mesh for the density of states, spin-polarised): 40 s on 16 vCPUs (AMD EPYC).", "r²SCAN+rVV10+SOC single point with density of states (14 atoms, 75 k-points, 600-point k-mesh for the density of states): 2.1 min on 16 vCPUs (AMD EPYC).", "Together these used 6.3 vCPU-hours."]}}